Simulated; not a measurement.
{"formula": "SrAuTeO6", "space_group": "C2", "property": "orbital make-up of the electronic states", "method": {"name": "r²SCAN, with Löwdin's projections of the states", "program": "our DFT code", "known_error": "In our tests on 61 crystals, our DFT code and VASP agreed within 0.05 eV on a centre and 1 point on a share nine times in ten, but another choice of orbitals often changes a share by 10 to 60% of itself, and typically moves a centre by 0.1 eV, or by 0.3 for an early metal's d and 0.7 for a metal's p."}, "notes": ["Our DFT code projects the states on free atoms' orbitals, made orthogonal by Löwdin's method, and our own script averages over energy, so counts and shares are approximate.", "A shell's centre is the mean energy of the middle 80% of its filled states, over all its element's atoms, and its marks are the means around their 10% and 90% points. Its count includes its share of the bonds, so a formally empty shell has one too.", "What a shell has below the lowest energy that is counted, as in the 2s bands of N, O and F, is left out, so its count can be short.", "Energies are from the valence-band top, and states are counted down to −12 eV, or −17 for Te 5s. A shell may have gaps between its marks, so its centre is a mean and needn't be a level. Weight in a distant band can pull a mark far out, and the centre too.", "The shares of the highest filled and the lowest empty state are means over any states that are degenerate with them. Those within 0.3 eV can differ, since a flatter band nearby can outweigh that state.", "The rest of the states lies in shells that aren't named, such as most elements' outer s, or in no orbital, as between the atoms. Most metals' empty p shells aren't projected on, so their neighbours' counts and shares take in part of that weight.", "The empty d shell of Sr is projected on for the shares, and not for the counts.", "The d shell of Sr is wide enough to take in part of the neighbours' states, so its weight in the filled states can be too high.", "These states are calculated without spin–orbit coupling, which would split Au 5d and Te 5p.", "The remaining notes are on the crystal's structure and ground state.", "r²SCAN can choose the wrong magnetic order, or give one to a crystal that really has none."], "caution": "The crystal's structure or ground state is in some doubt; see the notes after the results.", "structure": {"cell": {"a": 5.429, "b": 9.096, "c": 5.359, "beta": 91.46}, "sites": [["Sr", "2a", 0, 0, 0], ["Au", "2b", 0, 0.6715, 0.5], ["Te", "2b", 0, 0.3366, 0.5], ["O", "4c", 0.129, 0.5008, 0.7012], ["O", "4c", 0.1546, 0.2026, 0.725], ["O", "4c", 0.1963, 0.8279, 0.6903]], "relaxed_in": "r²SCAN", "starting_structure": "a calculated one from the Alexandria database"}, "values": {"filled_shells": {"Au 5d": {"electrons_per_atom": 8.5, "centre_eV": -4.93, "lower_mark_eV": -7.1, "upper_mark_eV": -1.4}, "Te 5s": {"electrons_per_atom": 0.7, "centre_eV": -10.07, "lower_mark_eV": -10.3, "upper_mark_eV": -8.1}, "Te 5p": {"electrons_per_atom": 1.2, "centre_eV": -5.92, "lower_mark_eV": -7.4, "upper_mark_eV": -3.5}, "O 2p": {"electrons_per_atom": 5.0, "centre_eV": -3.27, "lower_mark_eV": -6.6, "upper_mark_eV": -1.3}}, "shares_within_0.3_eV_of_the_valence_band_top_percent": {"O 2p": 64, "Au 5d": 29, "Sr 4d": 1, "Te 5p": 1, "the rest": 5}, "shares_within_0.3_eV_of_the_conduction_band_bottom_percent": {"O 2p": 58, "Au 5d": 34, "Sr 4d": 2, "Te 5p": 1, "the rest": 5}, "shares_of_the_highest_filled_state_percent": {"O 2p": 66, "Au 5d": 29, "Sr 4d": 1, "Te 5p": 1, "the rest": 4}, "shares_of_the_lowest_empty_state_percent": {"O 2p": 55, "Au 5d": 35, "Sr 4d": 2, "Te 5p": 2, "the rest": 6}}, "ground_state": {"method": "r²SCAN", "program": "our DFT code", "energy_above_hull_meV_per_atom": 78, "magnetic_order": "antiferromagnetic"}, "notes_on_the_results": {"notes": ["The remaining notes are on the crystal's structure and ground state.", "Without a U, the gap in r²SCAN of a compound with moments on an open d shell can be several times too narrow."]}, "run_times": {"this_property": ["Our DFT code, r²SCAN single point with density of states, 2 runs (18 atoms, 144 k-points, 726-point k-mesh for the density of states, spin-polarised): 2.4 min each on 16 vCPUs (AMD EPYC).", "Of these, the runs added for the analysis of the shells (methods run: r²SCAN) used 38 vCPU-minutes.", "Of these, the runs added for the analysis of the band edges (methods run: r²SCAN) used 38 vCPU-minutes.", "A calculation may also rest on runs that weren't added for it."]}}